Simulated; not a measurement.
{"formula": "Ca2Pd3Ge", "space_group": "R-3m", "property": "surface energy and work function", "of": {"face": "(0 0 0 1)", "terminations": ["Ge, with Ca at 0.47 Å beneath it as cut", "Ca, with 3 Pd at 1.58 Å beneath it as cut"]}, "method": {"name": "r²SCAN on a slab", "program": "dft", "known_error": "In our r²SCAN tests, work functions were 0.2 eV too low on average and up to 0.7 (37 faces of 16 crystals), and five elements' mean surface energies within 21% of measurement; compounds' are untested."}, "notes": ["The surface stress is rough: in our test on one face of a metal, it went from 0.8 to 1.9 N/m with the mesh and the thickness.", "The cut breaks 22.0 Ca–Pd (3.00 Å), 11.0 Ca–Ca (3.38 Å), 11.0 Ca–Ge (3.28 Å) and 11.0 Pd–Ge (2.62 Å) bonds per nm², for the two new faces together.", "The slab's two sides differ, so its energy and stress are their means, and any pair of numbers is in the order of the terminations.", "The slab is bare and stoichiometric. A learned potential (PET-OMat) chose its cut and starting positions, from which r²SCAN relaxed it, with its middle held. A reconstruction may have been missed, and no other thickness was tried."], "structure": {"cell": {"a": 5.614, "c": 12.318}, "sites": [["Ca", "6c", 0, 0, 0.3716], ["Pd", "9d", 0.5, 0, 0.5], ["Ge", "3a", 0, 0, 0]], "relaxed_in": "r²SCAN", "starting_structure": "a calculated one from the Materials Project", "slab": {"atoms": 24, "thickness_A": 16.4, "surface_cell": {"a": 5.61, "b": 5.61, "gamma": 120.0}}}, "values": {"mean_surface_energy_J_per_m2": 1.05, "work_function_eV": [3.17, 2.1], "mean_tensile_surface_stress_averaged_over_directions_N_per_m": 2.3, "outer_atoms_move_out_from_slab_middle_A": [{"Ge": -0.26}, {"Ca": -0.13}]}, "ground_state": {"method": "r²SCAN", "program": "dft", "energy_above_hull_meV_per_atom": 0, "magnetic_order": "none"}, "notes_on_the_results": {"notes": ["Another cut of this face gives 1.01 J/m²."]}, "run_times": {"this_property": ["The learned potential PET-OMat, first guess at the structure, which DFT may not use (6 atoms): 4 s on 4 vCPUs (AMD EPYC).", "The learned potential PET-OMat, screening and relaxations of candidate slabs, 4 runs (at most 112 atoms): from 39 s (1 face) to 2.7 min (12 faces) on 16 vCPUs, summing to 4.8 min.", "r²SCAN relaxation in a fixed cell, 6 runs (cell with vacuum): from 33 s (24 atoms, 49 k-points, 5 steps) to 88 s (48 atoms, 28 k-points, 6 steps) on 16 vCPUs, summing to 6.1 min.", "r²SCAN single point, 6 runs: from 26 s (24 atoms, 100 k-points, cell with vacuum) to 79 s (48 atoms, 60 k-points, cell with vacuum) on 16 vCPUs (AMD EPYC), summing to 4.8 min.", "r²SCAN single point, 6 runs: from 28 s (6 atoms, 1,600 k-points) to 5.0 min (48 atoms, 55 k-points, cell with vacuum) on 4 vCPUs, summing to 12 min.", "Together these used 5.0 vCPU-hours.", "These runs were for 6 cuts of its faces together."]}}